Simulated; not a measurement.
{"material": "amorphous SiO₂/largely crystalline HfO₂ with an oxide layer of 50% Al and 50% Hg", "family": "dipole layers between amorphous silica and largely crystalline hafnia", "design": {"dopant": "Hg", "codopant": "Al", "share": 50}, "added_cations_1e14_per_cm2": {"Al": 3.63, "Hg": 3.63}, "method": "Learned potentials made this structure. NEP89 quenched the two films, and PET-MAD relaxed them, and then, with every mass set to 25 u, melted the middle of the stack at 5000 K, held it at 3200 K for 4.5 ps, cooled it to 1400 K in 9 ps and then to 100 K, and relaxed it. r²SCAN at 500 eV (PAW, Γ point, dipole correction) then relaxed it for up to 12 steps, towards 0.12 eV/Å. Atoms tagged 0 stayed where the potentials put them, and those tagged 2 moved as one body. The undoped stacks' and crystalline oxides' values were calculated beforehand in the DFT code, with the same PAW files. A threshold shift is the vacuum step of a blank, which is the same stack with a layer of HfO₂, less this stack's.", "check_against_measurements": "This method missed its check: for six elements, differences between mean shifts were 0.32 V off, where 0.25 was allowed and predicting no change gives 0.44. That supports a large change's direction, and not its size. The other quantities are unchecked. Measured with Al alone, in other stacks: +40 mV for each 10¹⁴/cm² (Suarez-Segovia et al., IEEE Electron Device Letters), and +0.12 V for 0.56 nm of its oxide (Zheng et al., IEEE Transactions on Electron Devices, 2022). No measured shift was compared for Hg.", "limits": "There is no silicon channel, gate metal or fixed charge, and the layer was put at the interface by hand. The potentials have no explicit long-range electrostatics. PET-MAD's energies favour large dipoles more than r²SCAN's do, so it probably exaggerates differences between layers. The slab's free faces can set its gap. The melt's height is fixed by an assumed volume for each oxide, which the added thickness mostly repeats.", "note": "This is one small glass. Its step scatters from glass to glass by 0.6 to 1.2 V, depending on the layer, so only the mean of many is a prediction. A state's shares are as the DFT code divides it among the atoms, and another division would give other shares.", "zero_of_the_shifts": "The blank only adds HfO₂ to HfO₂, which should shift nothing, yet its vacuum step lies 0.26 ± 0.05 V from that of the stack with no layer, for an unknown cause. So the zero of these shifts is unsure by about that much, and those from the blank were mostly more negative than the measured ones.", "threshold_shift_of_all_cells_V": {"mean": -0.323, "standard_error": 0.075, "cells": 103, "mean_from_the_stack_with_no_layer": -0.052}, "left_out_of_the_mean_because": "the gap was under 0.2 eV", "r2SCAN": {"vacuum_step_hafnia_less_silica_eV": -1.218, "slab_gap_eV": 0.067, "highest_filled_state_shares": {"Si": 0.01, "O": 0.79, "Hf": 0.03, "Al": 0.0, "Hg": 0.18}, "lowest_empty_state_shares": {"Si": 0.01, "O": 0.82, "Hf": 0.03, "Al": 0.0, "Hg": 0.15}, "threshold_shift_V": -0.634, "largest_force_left_eV_per_angstrom": 0.108, "dopants": {"Al": {"effective_coordination_number": 4.11, "oxygen_bond_angstrom": 1.791, "share_of_its_oxygens_on_Si": 0.15, "share_of_its_oxygens_on_Hf": 0.69}, "Hg": {"effective_coordination_number": 4.5, "oxygen_bond_angstrom": 2.437, "share_of_its_oxygens_on_Si": 0.58, "share_of_its_oxygens_on_Hf": 0.42}}, "Si_O_Si_bridges": 43, "oxygens_on_one_Si": 10, "O_O_bonds": 0}, "structure_from_the_learned_potentials": {"cell_angstrom": [10.5, 10.5, 29.0], "elements": "Si Si Si O O O O O Si O O O O O O O O O Si O Si O O O Si O O O O O Si O Si O O Si Si O Si Si Si O O O Si O O O Si O O Si O Si Si O O O O O O O O Si O O O Si Si O Si Si Hf O O Hf Hf O Hf O O O O O O Hf O Hf O Hf Hf O O Hf Hf O O O O Hf O O Hf O O O O Hf Hf Hf O Hf O O O O O Hf O O O O O Hf O Hf Hf O Hf O O O Hf O Hf O O O O O Hf O O O O Al O O Hg O Al O O Hg Hg Al Hg O O Al O O", "tags": "101000110010010110110100101010110101100011110110011011010001100101011000122122212221121222221212122211121121112211112121112121221111222221211121111111111111111111", "positions_angstrom": [[5.478, 7.669, 11.566], [5.356, 6.507, 6.004], [5.478, 1.708, 9.367], [4.18, 5.397, 5.843], [1.628, 4.806, 5.771], [1.114, 8.47, 7.938], [4.815, 2.729, 10.384], [7.058, 3.908, 13.531], [8.049, 5.33, 6.216], [6.78, 2.412, 8.669], [0.917, 3.431, 9.843], [6.089, 2.103, 6.152], [2.906, 4.525, 8.067], [4.814, 4.306, 12.568], [0.042, 10.028, 6.139], [8.778, 2.185, 12.785], [6.371, 6.421, 12.208], [6.75, 5.894, 5.411], [2.776, 5.62, 9.283], [6.024, 9.101, 12.166], [1.043, 8.726, 6.346], [5.558, 7.82, 9.93], [2.514, 9.02, 5.787], [9.442, 9.755, 8.472], [0.534, 1.906, 9.576], [4.476, 9.098, 7.69], [3.917, 7.484, 11.925], [7.927, 3.803, 6.724], [2.563, 10.368, 12.452], [8.487, 1.21, 6.921], [0.31, 4.768, 10.553], [1.693, 0.98, 10.214], [0.017, 8.71, 9.096], [0.26, 4.829, 12.145], [3.513, 2.834, 6.13], [3.963, 3.682, 11.368], [9.272, 1.064, 11.759], [0.571, 7.324, 5.685], [4.574, 1.642, 6.503], [4.758, 7.742, 8.524], [7.357, 2.291, 13.595], [9.595, 1.675, 10.297], [5.906, 0.403, 10.232], [6.302, 1.325, 12.719], [0.358, 5.767, 6.124], [9.322, 4.987, 9.863], [0.784, 9.109, 10.493], [5.62, 6.753, 7.587], [9.351, 6.058, 8.65], [2.8, 2.876, 12.113], [1.341, 5.906, 9.984], [4.083, 9.208, 6.109], [3.648, 4.982, 10.46], [9.848, 5.948, 16.683], [9.804, 0.37, 7.343], [9.58, 7.454, 9.411], [4.896, 7.964, 5.385], [0.142, 5.61, 7.745], [4.504, 1.344, 8.108], [8.16, 10.406, 11.579], [5.499, 5.75, 14.654], [0.369, 1.413, 8.048], [4.37, 0.25, 5.686], [6.002, 5.16, 13.236], [9.456, 5.36, 5.389], [2.988, 8.576, 15.648], [3.315, 7.041, 8.69], [1.39, 10.366, 11.36], [6.541, 0.066, 11.698], [8.207, 6.273, 7.536], [3.06, 4.377, 6.444], [7.349, 2.369, 7.133], [2.417, 1.645, 13.683], [9.849, 5.193, 23.559], [6.353, 8.0, 23.614], [7.931, 10.266, 19.443], [1.103, 9.151, 23.183], [9.851, 10.443, 23.56], [8.1, 3.901, 23.188], [6.233, 3.936, 19.848], [1.101, 7.681, 21.793], [1.1, 5.157, 21.601], [2.85, 5.194, 23.555], [8.526, 5.976, 17.618], [1.103, 2.941, 14.362], [2.851, 1.318, 22.085], [0.423, 2.118, 17.339], [8.103, 9.15, 23.188], [6.348, 2.751, 23.615], [6.35, 1.314, 22.09], [1.1, 3.901, 23.183], [8.099, 2.43, 21.801], [7.481, 0.872, 17.735], [2.852, 6.568, 22.085], [4.546, 10.258, 19.45], [4.609, 10.407, 21.602], [5.694, 10.32, 15.553], [2.852, 8.004, 23.61], [4.606, 5.158, 21.603], [4.601, 3.901, 23.185], [4.267, 1.472, 17.81], [2.958, 6.167, 20.05], [2.29, 2.276, 18.472], [8.102, 7.68, 21.799], [7.568, 8.846, 16.615], [8.367, 3.365, 18.593], [8.1, 5.154, 21.605], [2.331, 7.019, 16.729], [1.222, 9.287, 19.477], [0.676, 4.783, 14.105], [4.604, 7.682, 21.797], [9.849, 1.315, 22.087], [9.556, 10.298, 16.188], [3.028, 4.086, 18.643], [1.924, 0.492, 15.363], [6.368, 6.415, 19.803], [8.1, 10.405, 21.605], [6.413, 2.571, 18.406], [6.35, 5.191, 23.562], [9.601, 1.144, 19.893], [5.525, 4.143, 17.533], [0.73, 5.385, 17.406], [1.099, 10.407, 21.601], [7.981, 5.252, 19.442], [9.854, 8.003, 23.611], [3.921, 0.083, 16.21], [4.605, 9.151, 23.185], [1.099, 2.43, 21.794], [1.217, 5.364, 19.42], [4.232, 9.349, 17.727], [6.252, 1.228, 19.963], [10.283, 7.5, 16.34], [6.352, 6.565, 22.089], [4.602, 2.432, 21.795], [9.85, 6.566, 22.086], [6.352, 10.441, 23.564], [2.852, 10.444, 23.553], [0.708, 3.395, 19.429], [2.849, 2.754, 23.609], [3.945, 1.979, 14.892], [4.676, 5.25, 19.222], [2.907, 1.305, 20.018], [9.851, 2.753, 23.612], [9.838, 6.061, 19.988], [3.017, 9.122, 20.078], [9.282, 8.758, 17.029], [9.664, 5.141, 15.295], [1.559, 10.493, 17.952], [9.853, 7.825, 13.139], [1.445, 7.569, 18.493], [7.398, 0.172, 16.059], [6.295, 9.212, 19.515], [9.48, 9.085, 18.787], [3.395, 8.039, 13.751], [4.704, 3.891, 15.496], [0.588, 0.571, 16.496], [5.868, 7.718, 17.055], [2.042, 5.891, 15.045], [4.146, 6.496, 17.514], [9.869, 2.459, 18.745], [7.518, 1.678, 15.066], [0.159, 0.431, 12.318]]}, "structure_after_r2SCAN": {"cell_angstrom": [10.5, 10.5, 29.0], "elements": "Si Si Si O O O O O Si O O O O O O O O O Si O Si O O O Si O O O O O Si O Si O O Si Si O Si Si Si O O O Si O O O Si O O Si O Si Si O O O O O O O O Si O O O Si Si O Si Si Hf O O Hf Hf O Hf O O O O O O Hf O Hf O Hf Hf O O Hf Hf O O O O Hf O O Hf O O O O Hf Hf Hf O Hf O O O O O Hf O O O O O Hf O Hf Hf O Hf O O O Hf O Hf O O O O O Hf O O O O Al O O Hg O Al O O Hg Hg Al Hg O O Al O O", "tags": "101000110010010110110100101010110101100011110110011011010001100101011000122122212221121222221212122211121121112211112121112121221111222221211121111111111111111111", "positions_angstrom": [[5.479, 7.658, 11.54], [5.356, 6.507, 6.004], [5.49, 1.683, 9.348], [4.18, 5.397, 5.843], [1.628, 4.806, 5.771], [1.114, 8.47, 7.938], [4.791, 2.641, 10.414], [7.036, 3.875, 13.409], [8.049, 5.33, 6.216], [6.78, 2.412, 8.669], [0.935, 3.417, 9.831], [6.089, 2.103, 6.152], [2.906, 4.525, 8.067], [4.75, 4.268, 12.562], [0.042, 10.028, 6.139], [8.768, 2.11, 12.862], [6.345, 6.398, 12.216], [6.75, 5.894, 5.411], [2.79, 5.615, 9.271], [6.048, 9.077, 12.139], [1.043, 8.726, 6.346], [5.582, 7.804, 9.918], [2.514, 9.02, 5.787], [9.442, 9.755, 8.472], [0.536, 1.897, 9.567], [4.476, 9.098, 7.69], [3.914, 7.453, 11.845], [7.927, 3.803, 6.724], [2.591, 10.309, 12.388], [8.487, 1.21, 6.921], [0.302, 4.758, 10.49], [1.693, 0.951, 10.183], [0.017, 8.71, 9.096], [0.167, 4.834, 12.077], [3.513, 2.834, 6.13], [3.923, 3.638, 11.332], [9.292, 1.049, 11.785], [0.571, 7.324, 5.685], [4.574, 1.642, 6.503], [4.758, 7.742, 8.524], [7.274, 2.256, 13.526], [9.615, 1.679, 10.337], [5.97, 0.346, 10.146], [6.293, 1.312, 12.577], [0.358, 5.767, 6.124], [9.308, 4.956, 9.828], [0.754, 9.084, 10.512], [5.62, 6.753, 7.587], [9.351, 6.058, 8.65], [2.716, 2.88, 12.076], [1.354, 5.893, 9.983], [4.083, 9.208, 6.109], [3.666, 4.952, 10.438], [9.379, 5.816, 16.458], [9.804, 0.37, 7.343], [9.589, 7.445, 9.426], [4.896, 7.964, 5.385], [0.142, 5.61, 7.745], [4.504, 1.344, 8.108], [8.209, 10.362, 11.591], [5.414, 5.633, 14.633], [0.369, 1.413, 8.048], [4.37, 0.25, 5.686], [5.971, 5.114, 13.192], [9.456, 5.36, 5.389], [2.539, 8.461, 15.415], [3.315, 7.041, 8.69], [1.412, 10.33, 11.314], [6.573, 0.022, 11.616], [8.207, 6.273, 7.536], [3.06, 4.377, 6.444], [7.349, 2.369, 7.133], [2.149, 1.605, 13.525], [9.297, 4.968, 23.289], [5.8, 7.774, 23.344], [7.432, 10.03, 19.215], [0.55, 8.926, 22.913], [9.299, 10.217, 23.29], [7.548, 3.675, 22.918], [5.653, 3.672, 19.58], [0.549, 7.456, 21.523], [0.547, 4.931, 21.331], [2.298, 4.968, 23.285], [8.038, 5.83, 17.357], [0.814, 2.842, 14.237], [2.299, 1.092, 21.815], [-0.123, 1.94, 17.043], [7.551, 8.924, 22.918], [5.796, 2.525, 23.345], [5.798, 1.088, 21.82], [0.548, 3.676, 22.913], [7.546, 2.204, 21.531], [7.053, 0.673, 17.532], [2.3, 6.342, 21.815], [4.072, 10.068, 19.194], [4.057, 10.181, 21.332], [5.307, 10.229, 15.352], [2.3, 7.778, 23.34], [4.054, 4.932, 21.333], [4.049, 3.675, 22.915], [3.842, 1.257, 17.638], [2.402, 5.973, 19.753], [1.739, 2.069, 18.2], [7.549, 7.455, 21.529], [7.126, 8.683, 16.372], [7.839, 3.163, 18.354], [7.548, 4.928, 21.335], [1.921, 6.937, 16.561], [0.654, 9.28, 19.256], [0.366, 4.671, 14.022], [4.051, 7.456, 21.527], [9.296, 1.089, 21.818], [9.098, 10.128, 15.875], [2.527, 3.846, 18.398], [1.555, 0.409, 15.15], [5.836, 6.172, 19.523], [7.548, 10.179, 21.335], [5.873, 2.324, 18.135], [5.798, 4.966, 23.292], [9.133, 0.902, 19.61], [5.091, 3.993, 17.305], [0.253, 5.267, 17.191], [0.547, 10.181, 21.331], [7.47, 5.036, 19.164], [9.302, 7.777, 23.341], [3.499, -0.061, 16.0], [4.052, 8.926, 22.916], [0.546, 2.204, 21.524], [0.667, 5.109, 19.194], [3.806, 9.144, 17.47], [5.734, 0.989, 19.699], [9.861, 7.368, 16.115], [5.8, 6.339, 21.819], [4.049, 2.206, 21.526], [9.298, 6.34, 21.817], [5.799, 10.216, 23.294], [2.3, 10.218, 23.284], [0.174, 3.154, 19.148], [2.297, 2.528, 23.339], [3.616, 1.912, 14.851], [4.113, 5.06, 18.993], [2.277, 1.011, 19.73], [9.299, 2.527, 23.342], [9.299, 5.832, 19.709], [2.501, 8.882, 19.733], [8.832, 8.612, 16.772], [9.236, 5.033, 15.055], [1.06, 10.34, 17.642], [9.36, 7.768, 13.091], [0.936, 7.519, 18.286], [7.038, 0.034, 15.841], [5.797, 8.986, 19.266], [9.026, 8.914, 18.524], [3.18, 7.933, 13.598], [4.395, 3.835, 15.189], [0.131, 0.428, 16.178], [5.478, 7.47, 16.815], [1.736, 5.765, 14.922], [3.698, 6.336, 17.306], [9.322, 2.232, 18.456], [7.215, 1.629, 14.998], [0.231, 0.48, 12.326]]}, "run_times": ["melt and quench of 2 cells with the learned potential PET-MAD, 64 runs (162 atoms): 2,296 to 6,358 s each on 4 vCPUs (AMD EPYC, Intel Xeon).", "r²SCAN relaxation, 126 runs (162 atoms): 115 to 1,462 s each on 16 vCPUs (AMD EPYC, Intel Xeon).", "HSE06 single point, 4 runs (162 atoms): 617 to 666 s each on 16 vCPUs (AMD EPYC)."]}